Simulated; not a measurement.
{"material": "amorphous Nd₀.₆Ta₀.₄O₁.₁₆N₀.₅ on GaN", "family": "amorphous insulators on GaN and silicon carbide", "design": {"channel": "GaN", "host": "Nd", "guest": "Ta", "share": 0.4, "nitrogen": 0.3}, "what": "one periodic stack of amorphous Nd₀.₆Ta₀.₄O₁.₁₆N₀.₅ and GaN(0001), with two interfaces", "formula": "Ga120Nd24Ta16H18N142O52", "method": "Quenched from the melt with the learned potential PET-MAD, and partly relaxed in r²SCAN (our DFT code) with the channel's inner planes held. The barriers use this stack's line-up, HSE06 edges for the channel, and dielectric-dependent PBE0 edges for the vibrating glass. The channel is two mirrored halves, whose backs are capped with hydrogen and face each other across a gap.", "check_against_measurements": {"summary": "Barriers for holes were compared with 18 photoemission values from three groups, mostly of simple oxides on GaN. A change of insulator within one group's values was 0.63 eV off, against 1.03 eV for predicting no change, but among the metal oxides alone it was hardly better than predicting no change. Barriers for electrons failed the same check (1.6 eV off, no better than no change), and oxynitrides, the interface's own dipole and the other properties are unchecked.", "properties": {"barrier for holes": {"bar": "missed, with an error in a change of 0.63 eV, where 0.5 was allowed and predicting no change gives 1.03", "least_change_taken_as_resolved": "0.65 eV"}}, "failed": {"barrier for electrons": "an error in a change of 1.63 eV, against a bar of 0.50 and 1.60 for predicting no change"}}, "known_limit": "Against 12 measured cases on GaN and SiC, ten of this method's conduction edges were within about 0.8 eV, as often high as low. MgO's was about 3 eV too low, and that of an oxide of Al and Ti 1.5 eV too high. So a change in the barrier for electrons between insulators was no better than predicting none. Where our DFT code holds a lanthanide's 4f shell in the core, it uses pslibrary's PAW files with an added f projector. That projector was set by agreement with VASP, so a repeat in VASP isn't wholly independent.", "caveats": ["The learned potential treated Nd as La. DFT has Nd with its 4f shell in the core, so the edges leave out any 4f levels.", "By our own rule, a cell is partly crystallised if its cations' strongest Bragg peak is over half a perfect crystal's. Glassy ones have 0.15 to 0.4 of it, and some lie between.", "The hybrid's gaps of these glasses can miss those of real films by about 2 eV either way. Silica's is 9.9 eV against a measured 8.9 (Afanas'ev and Stesmans, 2000), and MgO's barriers on GaN are 2.3 eV for holes and 0.1 for electrons, against a measured 1.2 and 2.8 (Supardan and colleagues, 2019)."], "quench_ps": 13.8, "partly_crystallised": false, "strongest_bragg_peak_of_the_cations": 0.337, "barriers_ev": {"electrons": 0.861, "holes": 0.166}, "r2scan_gap_at_one_k_point_ev": 1.782, "largest_force_left_ev_angstrom": 0.348, "structure_from_learned_potential": {"lattice_angstrom": [[9.567, 5.524, 0.0], [-9.567, 5.524, 0.0], [0.0, 0.0, 48.415]], "sites_fractional": [["Ga", 0.0002, 0.4978, 0.5809], ["Ga", 0.1666, 0.8305, 0.5799], ["Ga", 0.0047, 0.0004, 0.5803], ["Ga", 0.1728, 0.3294, 0.5816], ["Ga", 0.3293, 0.6591, 0.5784], ["Ga", 0.3366, 0.1659, 0.5769], ["Ga", 0.5031, 0.5043, 0.5757], ["Ga", 0.6688, 0.831, 0.5817], ["Ga", 0.5008, 0.0001, 0.5786], ["Ga", 0.6682, 0.3339, 0.5776], ["Ga", 0.8365, 0.666, 0.5804], ["Ga", 0.8382, 0.1672, 0.5771], ["N", 0.1651, 0.6639, 0.5662], ["N", 0.334, 0.9966, 0.5659], ["N", 0.1682, 0.1653, 0.5655], ["N", 0.3327, 0.4959, 0.5653], ["N", 0.5008, 0.8304, 0.5678], ["N", 0.5031, 0.3356, 0.5646], ["N", 0.6726, 0.6706, 0.566], ["N", 0.8342, 0.9969, 0.5673], ["N", 0.6691, 0.166, 0.5655], ["N", 0.8361, 0.4998, 0.5661], ["N", 0.0009, 0.8327, 0.5663], ["N", 0.0061, 0.3337, 0.5669], ["Ga", 0.1659, 0.6663, 0.526], ["Ga", 0.3328, 0.9988, 0.5256], ["Ga", 0.1662, 0.1668, 0.5257], ["Ga", 0.3321, 0.4987, 0.5253], ["Ga", 0.5006, 0.8326, 0.5264], ["Ga", 0.5005, 0.3335, 0.5248], ["Ga", 0.6687, 0.6683, 0.5257], ["Ga", 0.8335, 0.9987, 0.5262], ["Ga", 0.6669, 0.1666, 0.5253], ["Ga", 0.8345, 0.5007, 0.5259], ["Ga", 0.0001, 0.8333, 0.5262], ["Ga", 0.0019, 0.3344, 0.5262], ["N", 0.0, 0.5, 0.5127], ["N", 0.1667, 0.8333, 0.5127], ["N", 0.0, 0.0, 0.5127], ["N", 0.1667, 0.3333, 0.5127], ["N", 0.3333, 0.6667, 0.5127], ["N", 0.3333, 0.1667, 0.5127], ["N", 0.5, 0.5, 0.5127], ["N", 0.6667, 0.8333, 0.5127], ["N", 0.5, 0.0, 0.5127], ["N", 0.6667, 0.3333, 0.5127], ["N", 0.8333, 0.6667, 0.5127], ["N", 0.8333, 0.1667, 0.5127], ["Ga", 0.0, 0.5, 0.4722], ["Ga", 0.1667, 0.8333, 0.4722], ["Ga", 0.0, 0.0, 0.4722], ["Ga", 0.1667, 0.3333, 0.4722], ["Ga", 0.3333, 0.6667, 0.4722], ["Ga", 0.3333, 0.1667, 0.4722], ["Ga", 0.5, 0.5, 0.4722], ["Ga", 0.6667, 0.8333, 0.4722], ["Ga", 0.5, 0.0, 0.4722], ["Ga", 0.6667, 0.3333, 0.4722], ["Ga", 0.8333, 0.6667, 0.4722], ["Ga", 0.8333, 0.1667, 0.4722], ["N", 0.1667, 0.6667, 0.459], ["N", 0.3333, 1.0, 0.459], ["N", 0.1667, 0.1667, 0.459], ["N", 0.3333, 0.5, 0.459], ["N", 0.5, 0.8333, 0.459], ["N", 0.5, 0.3333, 0.459], ["N", 0.6667, 0.6667, 0.459], ["N", 0.8333, 1.0, 0.459], ["N", 0.6667, 0.1667, 0.459], ["N", 0.8333, 0.5, 0.459], ["N", 0.0, 0.8333, 0.459], ["N", 1.0, 0.3333, 0.459], ["Ga", 0.1667, 0.6667, 0.4186], ["Ga", 0.3333, 1.0, 0.4186], ["Ga", 0.1667, 0.1667, 0.4186], ["Ga", 0.3333, 0.5, 0.4186], ["Ga", 0.5, 0.8333, 0.4186], ["Ga", 0.5, 0.3333, 0.4186], ["Ga", 0.6667, 0.6667, 0.4186], ["Ga", 0.8333, 1.0, 0.4186], ["Ga", 0.6667, 0.1667, 0.4186], ["Ga", 0.8333, 0.5, 0.4186], ["Ga", 0.0, 0.8333, 0.4186], ["Ga", 1.0, 0.3333, 0.4186], ["N", 0.0, 0.5, 0.4054], ["N", 0.1667, 0.8333, 0.4054], ["N", 0.0, 0.0, 0.4054], ["N", 0.1667, 0.3333, 0.4054], ["N", 0.3333, 0.6667, 0.4054], ["N", 0.3333, 0.1667, 0.4054], ["N", 0.5, 0.5, 0.4054], ["N", 0.6667, 0.8333, 0.4054], ["N", 0.5, 0.0, 0.4054], ["N", 0.6667, 0.3333, 0.4054], ["N", 0.8333, 0.6667, 0.4054], ["N", 0.8333, 0.1667, 0.4054], ["Ga", 0.0, 0.5, 0.3649], ["Ga", 0.1667, 0.8333, 0.3649], ["Ga", 0.0, 0.0, 0.3649], ["Ga", 0.1667, 0.3333, 0.3649], ["Ga", 0.3333, 0.6667, 0.3649], ["Ga", 0.3333, 0.1667, 0.3649], ["Ga", 0.5, 0.5, 0.3649], ["Ga", 0.6667, 0.8333, 0.3649], ["Ga", 0.5, 0.0, 0.3649], ["Ga", 0.6667, 0.3333, 0.3649], ["Ga", 0.8333, 0.6667, 0.3649], ["Ga", 0.8333, 0.1667, 0.3649], ["N", 0.1667, 0.6667, 0.3517], ["N", 0.3333, 1.0, 0.3517], ["N", 0.1667, 0.1667, 0.3517], ["N", 0.3333, 0.5, 0.3517], ["N", 0.5, 0.8333, 0.3517], ["N", 0.5, 0.3333, 0.3517], ["N", 0.6667, 0.6667, 0.3517], ["N", 0.8333, 1.0, 0.3517], ["N", 0.6667, 0.1667, 0.3517], ["N", 0.8333, 0.5, 0.3517], ["N", 0.0, 0.8333, 0.3517], ["N", 1.0, 0.3333, 0.3517], ["H", 0.3333, 1.0, 0.3307], ["H", 0.1667, 0.1667, 0.3307], ["H", 0.3333, 0.5, 0.3307], ["H", 0.5, 0.8333, 0.3307], ["H", 0.6667, 0.6667, 0.3307], ["H", 0.6667, 0.1667, 0.3307], ["H", 0.8333, 0.5, 0.3307], ["H", 0.0, 0.8333, 0.3307], ["H", 1.0, 0.3333, 0.3307], ["Ga", 0.0008, 0.4991, 0.9992], ["Ga", 0.1665, 0.8351, 0.0016], ["Ga", 0.0013, 0.996, 0.001], ["Ga", 0.1812, 0.3373, 0.0016], ["Ga", 0.3272, 0.6647, 0.9982], ["Ga", 0.3296, 0.1851, 0.9997], ["Ga", 0.4742, 0.4807, 0.0018], ["Ga", 0.6631, 0.8288, 0.0072], ["Ga", 0.4997, 0.0083, 0.9967], ["Ga", 0.6685, 0.3354, 0.999], ["Ga", 0.828, 0.6664, 0.9962], ["Ga", 0.8453, 0.1665, 0.9979], ["N", 0.1665, 0.6687, 0.0135], ["N", 0.3344, 0.0108, 0.0108], ["N", 0.1588, 0.1619, 0.0155], ["N", 0.331, 0.5093, 0.016], ["N", 0.4978, 0.8377, 0.0111], ["N", 0.505, 0.3329, 0.0146], ["N", 0.6544, 0.6551, 0.0117], ["N", 0.8327, 0.9955, 0.013], ["N", 0.6733, 0.1677, 0.0106], ["N", 0.8332, 0.503, 0.0118], ["N", 0.9943, 0.8274, 0.0136], ["N", 0.0067, 0.3328, 0.0127], ["Ga", 0.1663, 0.6661, 0.0535], ["Ga", 0.3339, 0.0023, 0.0527], ["Ga", 0.1661, 0.1661, 0.0548], ["Ga", 0.3328, 0.5014, 0.0551], ["Ga", 0.497, 0.8335, 0.0536], ["Ga", 0.5011, 0.3326, 0.0544], ["Ga", 0.6659, 0.6629, 0.0539], ["Ga", 0.8356, 0.002, 0.0543], ["Ga", 0.6679, 0.167, 0.0523], ["Ga", 0.8336, 0.5008, 0.0526], ["Ga", 0.9989, 0.832, 0.0536], ["Ga", 0.0013, 0.3337, 0.0532], ["N", 0.0, 0.5, 0.0669], ["N", 0.1667, 0.8333, 0.0669], ["N", 0.0, 0.0, 0.0669], ["N", 0.1667, 0.3333, 0.0669], ["N", 0.3333, 0.6667, 0.0669], ["N", 0.3333, 0.1667, 0.0669], ["N", 0.5, 0.5, 0.0669], ["N", 0.6667, 0.8333, 0.0669], ["N", 0.5, 0.0, 0.0669], ["N", 0.6667, 0.3333, 0.0669], ["N", 0.8333, 0.6667, 0.0669], ["N", 0.8333, 0.1667, 0.0669], ["Ga", 0.0, 0.5, 0.1073], ["Ga", 0.1667, 0.8333, 0.1073], ["Ga", 0.0, 0.0, 0.1073], ["Ga", 0.1667, 0.3333, 0.1073], ["Ga", 0.3333, 0.6667, 0.1073], ["Ga", 0.3333, 0.1667, 0.1073], ["Ga", 0.5, 0.5, 0.1073], ["Ga", 0.6667, 0.8333, 0.1073], ["Ga", 0.5, 0.0, 0.1073], ["Ga", 0.6667, 0.3333, 0.1073], ["Ga", 0.8333, 0.6667, 0.1073], ["Ga", 0.8333, 0.1667, 0.1073], ["N", 0.1667, 0.6667, 0.1205], ["N", 0.3333, 1.0, 0.1205], ["N", 0.1667, 0.1667, 0.1205], ["N", 0.3333, 0.5, 0.1205], ["N", 0.5, 0.8333, 0.1205], ["N", 0.5, 0.3333, 0.1205], ["N", 0.6667, 0.6667, 0.1205], ["N", 0.8333, 1.0, 0.1205], ["N", 0.6667, 0.1667, 0.1205], ["N", 0.8333, 0.5, 0.1205], ["N", 0.0, 0.8333, 0.1205], ["N", 1.0, 0.3333, 0.1205], ["Ga", 0.1667, 0.6667, 0.1609], ["Ga", 0.3333, 1.0, 0.1609], ["Ga", 0.1667, 0.1667, 0.1609], ["Ga", 0.3333, 0.5, 0.1609], ["Ga", 0.5, 0.8333, 0.1609], ["Ga", 0.5, 0.3333, 0.1609], ["Ga", 0.6667, 0.6667, 0.1609], ["Ga", 0.8333, 1.0, 0.1609], ["Ga", 0.6667, 0.1667, 0.1609], ["Ga", 0.8333, 0.5, 0.1609], ["Ga", 0.0, 0.8333, 0.1609], ["Ga", 1.0, 0.3333, 0.1609], ["N", 0.0, 0.5, 0.1742], ["N", 0.1667, 0.8333, 0.1742], ["N", 0.0, 0.0, 0.1742], ["N", 0.1667, 0.3333, 0.1742], ["N", 0.3333, 0.6667, 0.1742], ["N", 0.3333, 0.1667, 0.1742], ["N", 0.5, 0.5, 0.1742], ["N", 0.6667, 0.8333, 0.1742], ["N", 0.5, 0.0, 0.1742], ["N", 0.6667, 0.3333, 0.1742], ["N", 0.8333, 0.6667, 0.1742], ["N", 0.8333, 0.1667, 0.1742], ["Ga", 0.0, 0.5, 0.2146], ["Ga", 0.1667, 0.8333, 0.2146], ["Ga", 0.0, 0.0, 0.2146], ["Ga", 0.1667, 0.3333, 0.2146], ["Ga", 0.3333, 0.6667, 0.2146], ["Ga", 0.3333, 0.1667, 0.2146], ["Ga", 0.5, 0.5, 0.2146], ["Ga", 0.6667, 0.8333, 0.2146], ["Ga", 0.5, 0.0, 0.2146], ["Ga", 0.6667, 0.3333, 0.2146], ["Ga", 0.8333, 0.6667, 0.2146], ["Ga", 0.8333, 0.1667, 0.2146], ["N", 0.1667, 0.6667, 0.2278], ["N", 0.3333, 1.0, 0.2278], ["N", 0.1667, 0.1667, 0.2278], ["N", 0.3333, 0.5, 0.2278], ["N", 0.5, 0.8333, 0.2278], ["N", 0.5, 0.3333, 0.2278], ["N", 0.6667, 0.6667, 0.2278], ["N", 0.8333, 1.0, 0.2278], ["N", 0.6667, 0.1667, 0.2278], ["N", 0.8333, 0.5, 0.2278], ["N", 0.0, 0.8333, 0.2278], ["N", 1.0, 0.3333, 0.2278], ["H", 0.3333, 1.0, 0.2489], ["H", 0.1667, 0.1667, 0.2489], ["H", 0.3333, 0.5, 0.2489], ["H", 0.5, 0.8333, 0.2489], ["H", 0.6667, 0.6667, 0.2489], ["H", 0.6667, 0.1667, 0.2489], ["H", 0.8333, 0.5, 0.2489], ["H", 0.0, 0.8333, 0.2489], ["H", 1.0, 0.3333, 0.2489], ["O", 0.8817, 0.3853, 0.8341], ["Nd", 0.3642, 0.0281, 0.9189], ["Ta", 0.004, 0.8209, 0.9432], ["O", 0.2328, 0.6032, 0.6667], ["Ta", 0.9043, 0.6035, 0.8904], ["O", 0.8709, 0.1033, 0.8909], ["O", 0.1564, 0.8284, 0.9629], ["Nd", 0.998, 0.9776, 0.8712], ["O", 0.4066, 0.052, 0.7124], ["O", 0.7806, 0.3275, 0.6633], ["O", 0.4249, 0.3976, 0.8458], ["O", 0.6651, 0.8158, 0.6213], ["Nd", 0.517, 0.5755, 0.7282], ["O", 0.6539, 0.3374, 0.9601], ["Ta", 0.1978, 0.5919, 0.7462], ["N", 0.0339, 0.5819, 0.7293], ["O", 0.0323, 0.3133, 0.6648], ["Nd", 0.6194, 0.6401, 0.8651], ["O", 0.133, 0.4565, 0.913], ["O", 0.6346, 0.7935, 0.7475], ["O", 0.7571, 0.6181, 0.7277], ["N", 0.0178, 0.6694, 0.9213], ["Nd", 0.9644, 0.32, 0.7076], ["Ta", 0.6959, 0.0028, 0.8742], ["O", 0.1916, 0.529, 0.8425], ["N", 0.3386, 0.754, 0.7293], ["Ta", 0.1421, 0.4665, 0.639], ["Nd", 0.1824, 0.8227, 0.7014], ["O", 0.3821, 0.3029, 0.663], ["O", 0.9928, 0.6679, 0.6658], ["O", 0.8653, 0.4013, 0.891], ["Nd", 0.5668, 0.4633, 0.9381], ["O", 0.2058, 0.4381, 0.7323], ["O", 0.245, 0.2129, 0.7871], ["O", 0.6716, 0.1, 0.8447], ["N", 0.8565, 0.8293, 0.666], ["Ta", 0.0605, 0.1005, 0.8019], ["O", 0.4831, 0.682, 0.8301], ["O", 0.0993, 0.9904, 0.8273], ["O", 0.8931, 0.0872, 0.7052], ["O", 0.824, 0.1608, 0.6167], ["Nd", 0.8099, 0.288, 0.9363], ["N", 0.8171, 0.7035, 0.9575], ["O", 0.4949, 0.0024, 0.9578], ["O", 0.5551, 0.5407, 0.7835], ["N", 0.9929, 0.4864, 0.6209], ["O", 0.52, 0.0156, 0.6171], ["Nd", 0.2839, 0.1346, 0.7428], ["Nd", 0.0357, 0.6129, 0.8179], ["N", 0.0315, 0.0092, 0.6194], ["Nd", 0.872, 0.8949, 0.7297], ["N", 0.3246, 0.6509, 0.9593], ["Nd", 0.3134, 0.4653, 0.8118], ["Nd", 0.8087, 0.2173, 0.8017], ["O", 0.4436, 0.4923, 0.8988], ["N", 0.3258, 0.3361, 0.9729], ["O", 0.1011, 0.9677, 0.9143], ["Ta", 0.5195, 0.375, 0.6335], ["Ta", 0.6817, 0.1715, 0.6347], ["O", 0.766, 0.906, 0.8497], ["Nd", 0.3503, 0.0565, 0.8171], ["Nd", 0.5722, 0.2752, 0.6966], ["N", 0.6669, 0.4973, 0.6606], ["Nd", 0.5135, 0.969, 0.7455], ["N", 0.0207, 0.2273, 0.82], ["Nd", 0.8784, 0.0504, 0.6574], ["Nd", 0.4461, 0.7891, 0.6481], ["O", 0.6309, 0.0002, 0.7871], ["Nd", 0.0292, 0.3461, 0.8681], ["Ta", 0.1533, 0.5979, 0.9373], ["O", 0.685, 0.4784, 0.8961], ["O", 0.5648, 0.8164, 0.8877], ["Ta", 0.6667, 0.4706, 0.8008], ["N", 0.6584, 0.3276, 0.6175], ["N", 0.8417, 0.6618, 0.62], ["O", 0.8816, 0.1612, 0.9604], ["O", 0.4013, 0.1559, 0.8702], ["N", 0.1653, 0.2281, 0.8835], ["N", 0.1665, 0.0038, 0.6646], ["Nd", 0.6621, 0.3089, 0.8609], ["O", 0.0467, 0.6633, 0.8639], ["O", 0.3067, 0.6246, 0.6159], ["Ta", 0.8585, 0.5221, 0.6436], ["O", 0.4664, 0.3489, 0.7261], ["O", 0.1966, 0.582, 0.7853], ["N", 0.1813, 0.3223, 0.6214], ["O", 0.5883, 0.2786, 0.8111], ["Ta", 0.2173, 0.1699, 0.639], ["Ta", 0.8413, 0.5148, 0.7411], ["N", 0.8356, 0.5059, 0.781], ["N", 0.9137, 0.9911, 0.7765], ["O", 0.3716, 0.0314, 0.7708], ["O", 0.3153, 0.7908, 0.912], ["O", 0.5243, 0.5231, 0.6148], ["N", 0.0053, 0.4811, 0.961], ["O", 0.5548, 0.6855, 0.6717], ["O", 0.1562, 0.8265, 0.6178], ["O", 0.3754, 0.2444, 0.9203], ["O", 0.2727, 0.8349, 0.8287], ["Nd", 0.1379, 0.21, 0.937], ["O", 0.6039, 0.0726, 0.9002], ["Ta", 0.0345, 0.8586, 0.6411], ["Ta", 0.6978, 0.6918, 0.6481], ["Nd", 0.3307, 0.7361, 0.8625], ["N", 0.7428, 0.5609, 0.8338], ["O", 0.8548, 0.7485, 0.8872], ["O", 0.6474, 0.0475, 0.6644], ["Ta", 0.3567, 0.3055, 0.8815], ["Nd", 0.6719, 0.8247, 0.7968], ["N", 0.758, 0.3282, 0.728], ["Nd", 0.5112, 0.8262, 0.9365], ["N", 0.3594, 0.1906, 0.6155], ["O", 0.041, 0.0031, 0.9634], ["O", 0.0941, 0.9209, 0.7277]]}, "structure_after_r2scan": {"lattice_angstrom": [[9.567, 5.524, 0.0], [-9.567, 5.524, 0.0], [0.0, 0.0, 48.415]], "sites_fractional": [["Ga", 0.9995, 0.4972, 0.5818], ["Ga", 0.1647, 0.8297, 0.5803], ["Ga", 0.0049, 0.0002, 0.5817], ["Ga", 0.173, 0.3297, 0.5823], ["Ga", 0.3283, 0.6589, 0.5785], ["Ga", 0.3358, 0.1655, 0.5776], ["Ga", 0.502, 0.5029, 0.5765], ["Ga", 0.666, 0.8294, 0.5817], ["Ga", 0.4993, 0.9989, 0.5794], ["Ga", 0.6673, 0.3329, 0.5787], ["Ga", 0.8356, 0.6657, 0.5808], ["Ga", 0.8374, 0.1659, 0.5785], ["N", 0.1636, 0.6633, 0.5665], ["N", 0.3332, 0.9961, 0.5663], ["N", 0.1673, 0.1649, 0.566], ["N", 0.3328, 0.4958, 0.5655], ["N", 0.4997, 0.8303, 0.5677], ["N", 0.5031, 0.335, 0.565], ["N", 0.6711, 0.6694, 0.5662], ["N", 0.8338, 0.9962, 0.568], ["N", 0.6686, 0.1651, 0.5663], ["N", 0.8354, 0.499, 0.5667], ["N", 0.9998, 0.8329, 0.5667], ["N", 0.0049, 0.3325, 0.5675], ["Ga", 0.1654, 0.6662, 0.5263], ["Ga", 0.3328, 0.9988, 0.5259], ["Ga", 0.166, 0.1668, 0.5261], ["Ga", 0.3322, 0.4986, 0.5256], ["Ga", 0.5003, 0.8328, 0.5265], ["Ga", 0.5006, 0.3336, 0.5251], ["Ga", 0.6685, 0.668, 0.5259], ["Ga", 0.8338, 0.9989, 0.5267], ["Ga", 0.6669, 0.1666, 0.5258], ["Ga", 0.8344, 0.5006, 0.5263], ["Ga", 1.0, 0.8336, 0.5265], ["Ga", 0.0017, 0.3343, 0.5267], ["N", 0.0, 0.5, 0.5127], ["N", 0.1667, 0.8333, 0.5127], ["N", 0.0, 0.0, 0.5127], ["N", 0.1667, 0.3333, 0.5127], ["N", 0.3333, 0.6667, 0.5127], ["N", 0.3333, 0.1667, 0.5127], ["N", 0.5, 0.5, 0.5127], ["N", 0.6667, 0.8333, 0.5127], ["N", 0.5, 0.0, 0.5127], ["N", 0.6667, 0.3333, 0.5127], ["N", 0.8333, 0.6667, 0.5127], ["N", 0.8333, 0.1667, 0.5127], ["Ga", 0.0, 0.5, 0.4722], ["Ga", 0.1667, 0.8333, 0.4722], ["Ga", 0.0, 0.0, 0.4722], ["Ga", 0.1667, 0.3333, 0.4722], ["Ga", 0.3333, 0.6667, 0.4722], ["Ga", 0.3333, 0.1667, 0.4722], ["Ga", 0.5, 0.5, 0.4722], ["Ga", 0.6667, 0.8333, 0.4722], ["Ga", 0.5, 0.0, 0.4722], ["Ga", 0.6667, 0.3333, 0.4722], ["Ga", 0.8333, 0.6667, 0.4722], ["Ga", 0.8333, 0.1667, 0.4722], ["N", 0.1667, 0.6667, 0.459], ["N", 0.3333, 1.0, 0.459], ["N", 0.1667, 0.1667, 0.459], ["N", 0.3333, 0.5, 0.459], ["N", 0.5, 0.8333, 0.459], ["N", 0.5, 0.3333, 0.459], ["N", 0.6667, 0.6667, 0.459], ["N", 0.8333, 1.0, 0.459], ["N", 0.6667, 0.1667, 0.459], ["N", 0.8333, 0.5, 0.459], ["N", 0.0, 0.8333, 0.459], ["N", 1.0, 0.3333, 0.459], ["Ga", 0.1667, 0.6667, 0.4186], ["Ga", 0.3333, 1.0, 0.4186], ["Ga", 0.1667, 0.1667, 0.4186], ["Ga", 0.3333, 0.5, 0.4186], ["Ga", 0.5, 0.8333, 0.4186], ["Ga", 0.5, 0.3333, 0.4186], ["Ga", 0.6667, 0.6667, 0.4186], ["Ga", 0.8333, 1.0, 0.4186], ["Ga", 0.6667, 0.1667, 0.4186], ["Ga", 0.8333, 0.5, 0.4186], ["Ga", 0.0, 0.8333, 0.4186], ["Ga", 1.0, 0.3333, 0.4186], ["N", 0.0, 0.5, 0.4054], ["N", 0.1667, 0.8333, 0.4054], ["N", 0.0, 0.0, 0.4054], ["N", 0.1667, 0.3333, 0.4054], ["N", 0.3333, 0.6667, 0.4054], ["N", 0.3333, 0.1667, 0.4054], ["N", 0.5, 0.5, 0.4054], ["N", 0.6667, 0.8333, 0.4054], ["N", 0.5, 0.0, 0.4054], ["N", 0.6667, 0.3333, 0.4054], ["N", 0.8333, 0.6667, 0.4054], ["N", 0.8333, 0.1667, 0.4054], ["Ga", 0.0, 0.5, 0.3649], ["Ga", 0.1667, 0.8333, 0.3649], ["Ga", 0.0, 0.0, 0.3649], ["Ga", 0.1667, 0.3333, 0.3649], ["Ga", 0.3333, 0.6667, 0.3649], ["Ga", 0.3333, 0.1667, 0.3649], ["Ga", 0.5, 0.5, 0.3649], ["Ga", 0.6667, 0.8333, 0.3649], ["Ga", 0.5, 0.0, 0.3649], ["Ga", 0.6667, 0.3333, 0.3649], ["Ga", 0.8333, 0.6667, 0.3649], ["Ga", 0.8333, 0.1667, 0.3649], ["N", 0.1667, 0.6667, 0.3517], ["N", 0.3333, 1.0, 0.3517], ["N", 0.1667, 0.1667, 0.3517], ["N", 0.3333, 0.5, 0.3517], ["N", 0.5, 0.8333, 0.3517], ["N", 0.5, 0.3333, 0.3517], ["N", 0.6667, 0.6667, 0.3517], ["N", 0.8333, 1.0, 0.3517], ["N", 0.6667, 0.1667, 0.3517], ["N", 0.8333, 0.5, 0.3517], ["N", 0.0, 0.8333, 0.3517], ["N", 1.0, 0.3333, 0.3517], ["H", 0.3333, 1.0, 0.3307], ["H", 0.1667, 0.1667, 0.3307], ["H", 0.3333, 0.5, 0.3307], ["H", 0.5, 0.8333, 0.3307], ["H", 0.6667, 0.6667, 0.3307], ["H", 0.6667, 0.1667, 0.3307], ["H", 0.8333, 0.5, 0.3307], ["H", 0.0, 0.8333, 0.3307], ["H", 1.0, 0.3333, 0.3307], ["Ga", 0.004, 0.4972, 0.997], ["Ga", 0.1629, 0.8353, 0.0002], ["Ga", 0.9996, 0.9962, 0.9992], ["Ga", 0.1786, 0.3354, 0.0009], ["Ga", 0.3304, 0.6688, 0.9982], ["Ga", 0.3293, 0.1848, 0.9998], ["Ga", 0.4721, 0.4795, 0.0012], ["Ga", 0.6634, 0.8295, 0.0068], ["Ga", 0.497, 0.0125, 0.9972], ["Ga", 0.6691, 0.3377, 0.9995], ["Ga", 0.8305, 0.6685, 0.996], ["Ga", 0.8328, 0.161, 0.9983], ["N", 0.1657, 0.6694, 0.0127], ["N", 0.33, 0.0093, 0.0113], ["N", 0.157, 0.1605, 0.0152], ["N", 0.3289, 0.5087, 0.0157], ["N", 0.4998, 0.842, 0.0115], ["N", 0.5046, 0.3337, 0.0148], ["N", 0.6542, 0.6553, 0.0114], ["N", 0.8327, 0.9953, 0.0133], ["N", 0.6682, 0.1692, 0.0121], ["N", 0.8379, 0.5047, 0.0113], ["N", 0.9937, 0.8296, 0.0133], ["N", 0.0022, 0.3284, 0.012], ["Ga", 0.1657, 0.6661, 0.0528], ["Ga", 0.3327, 0.0017, 0.0525], ["Ga", 0.1654, 0.1657, 0.0543], ["Ga", 0.3324, 0.5013, 0.0547], ["Ga", 0.4975, 0.8344, 0.0534], ["Ga", 0.5011, 0.3327, 0.0543], ["Ga", 0.6656, 0.6626, 0.0534], ["Ga", 0.836, 0.002, 0.054], ["Ga", 0.6669, 0.1672, 0.0527], ["Ga", 0.8349, 0.5013, 0.0521], ["Ga", 0.999, 0.8326, 0.0531], ["Ga", 0.0008, 0.3333, 0.0525], ["N", 0.0, 0.5, 0.0669], ["N", 0.1667, 0.8333, 0.0669], ["N", 0.0, 0.0, 0.0669], ["N", 0.1667, 0.3333, 0.0669], ["N", 0.3333, 0.6667, 0.0669], ["N", 0.3333, 0.1667, 0.0669], ["N", 0.5, 0.5, 0.0669], ["N", 0.6667, 0.8333, 0.0669], ["N", 0.5, 0.0, 0.0669], ["N", 0.6667, 0.3333, 0.0669], ["N", 0.8333, 0.6667, 0.0669], ["N", 0.8333, 0.1667, 0.0669], ["Ga", 0.0, 0.5, 0.1073], ["Ga", 0.1667, 0.8333, 0.1073], ["Ga", 0.0, 0.0, 0.1073], ["Ga", 0.1667, 0.3333, 0.1073], ["Ga", 0.3333, 0.6667, 0.1073], ["Ga", 0.3333, 0.1667, 0.1073], ["Ga", 0.5, 0.5, 0.1073], ["Ga", 0.6667, 0.8333, 0.1073], ["Ga", 0.5, 0.0, 0.1073], ["Ga", 0.6667, 0.3333, 0.1073], ["Ga", 0.8333, 0.6667, 0.1073], ["Ga", 0.8333, 0.1667, 0.1073], ["N", 0.1667, 0.6667, 0.1205], ["N", 0.3333, 1.0, 0.1205], ["N", 0.1667, 0.1667, 0.1205], ["N", 0.3333, 0.5, 0.1205], ["N", 0.5, 0.8333, 0.1205], ["N", 0.5, 0.3333, 0.1205], ["N", 0.6667, 0.6667, 0.1205], ["N", 0.8333, 1.0, 0.1205], ["N", 0.6667, 0.1667, 0.1205], ["N", 0.8333, 0.5, 0.1205], ["N", 0.0, 0.8333, 0.1205], ["N", 1.0, 0.3333, 0.1205], ["Ga", 0.1667, 0.6667, 0.1609], ["Ga", 0.3333, 1.0, 0.1609], ["Ga", 0.1667, 0.1667, 0.1609], ["Ga", 0.3333, 0.5, 0.1609], ["Ga", 0.5, 0.8333, 0.1609], ["Ga", 0.5, 0.3333, 0.1609], ["Ga", 0.6667, 0.6667, 0.1609], ["Ga", 0.8333, 1.0, 0.1609], ["Ga", 0.6667, 0.1667, 0.1609], ["Ga", 0.8333, 0.5, 0.1609], ["Ga", 0.0, 0.8333, 0.1609], ["Ga", 1.0, 0.3333, 0.1609], ["N", 0.0, 0.5, 0.1742], ["N", 0.1667, 0.8333, 0.1742], ["N", 0.0, 0.0, 0.1742], ["N", 0.1667, 0.3333, 0.1742], ["N", 0.3333, 0.6667, 0.1742], ["N", 0.3333, 0.1667, 0.1742], ["N", 0.5, 0.5, 0.1742], ["N", 0.6667, 0.8333, 0.1742], ["N", 0.5, 0.0, 0.1742], ["N", 0.6667, 0.3333, 0.1742], ["N", 0.8333, 0.6667, 0.1742], ["N", 0.8333, 0.1667, 0.1742], ["Ga", 0.0, 0.5, 0.2146], ["Ga", 0.1667, 0.8333, 0.2146], ["Ga", 0.0, 0.0, 0.2146], ["Ga", 0.1667, 0.3333, 0.2146], ["Ga", 0.3333, 0.6667, 0.2146], ["Ga", 0.3333, 0.1667, 0.2146], ["Ga", 0.5, 0.5, 0.2146], ["Ga", 0.6667, 0.8333, 0.2146], ["Ga", 0.5, 0.0, 0.2146], ["Ga", 0.6667, 0.3333, 0.2146], ["Ga", 0.8333, 0.6667, 0.2146], ["Ga", 0.8333, 0.1667, 0.2146], ["N", 0.1667, 0.6667, 0.2278], ["N", 0.3333, 1.0, 0.2278], ["N", 0.1667, 0.1667, 0.2278], ["N", 0.3333, 0.5, 0.2278], ["N", 0.5, 0.8333, 0.2278], ["N", 0.5, 0.3333, 0.2278], ["N", 0.6667, 0.6667, 0.2278], ["N", 0.8333, 1.0, 0.2278], ["N", 0.6667, 0.1667, 0.2278], ["N", 0.8333, 0.5, 0.2278], ["N", 0.0, 0.8333, 0.2278], ["N", 1.0, 0.3333, 0.2278], ["H", 0.3333, 1.0, 0.2489], ["H", 0.1667, 0.1667, 0.2489], ["H", 0.3333, 0.5, 0.2489], ["H", 0.5, 0.8333, 0.2489], ["H", 0.6667, 0.6667, 0.2489], ["H", 0.6667, 0.1667, 0.2489], ["H", 0.8333, 0.5, 0.2489], ["H", 0.0, 0.8333, 0.2489], ["H", 1.0, 0.3333, 0.2489], ["O", 0.9074, 0.3852, 0.8338], ["Nd", 0.378, 0.0396, 0.9171], ["Ta", 0.9982, 0.8178, 0.9388], ["O", 0.242, 0.5989, 0.667], ["Ta", 0.9193, 0.6075, 0.8895], ["O", 0.8957, 0.1126, 0.8945], ["O", 0.1459, 0.8297, 0.962], ["Nd", 0.0237, 0.0032, 0.8715], ["O", 0.4207, 0.0906, 0.7169], ["O", 0.7731, 0.3225, 0.6651], ["O", 0.4557, 0.4178, 0.8474], ["O", 0.653, 0.8083, 0.621], ["Nd", 0.5478, 0.6259, 0.7205], ["O", 0.6652, 0.3486, 0.961], ["Ta", 0.2048, 0.6189, 0.7458], ["N", 0.0505, 0.6405, 0.7331], ["O", 0.0301, 0.3148, 0.6652], ["Nd", 0.6434, 0.6565, 0.8679], ["O", 0.1778, 0.501, 0.9082], ["O", 0.6379, 0.8138, 0.7501], ["O", 0.7799, 0.6702, 0.7303], ["N", 0.0265, 0.6667, 0.9219], ["Nd", 0.9596, 0.3431, 0.7078], ["Ta", 0.7183, 0.0084, 0.8785], ["O", 0.2072, 0.5251, 0.8423], ["N", 0.3497, 0.7819, 0.7294], ["Ta", 0.1434, 0.4655, 0.6397], ["Nd", 0.1961, 0.8771, 0.7074], ["O", 0.3847, 0.2913, 0.6645], ["O", 0.9872, 0.665, 0.666], ["O", 0.8822, 0.4045, 0.8918], ["Nd", 0.5952, 0.486, 0.938], ["O", 0.1772, 0.4548, 0.7289], ["O", 0.2393, 0.2569, 0.7884], ["O", 0.6891, 0.1035, 0.8488], ["N", 0.8545, 0.8335, 0.6654], ["Ta", 0.0741, 0.1096, 0.8059], ["O", 0.5032, 0.7001, 0.8362], ["O", 0.1338, 0.0047, 0.8283], ["O", 0.8891, 0.1065, 0.7086], ["O", 0.8218, 0.1581, 0.6183], ["Nd", 0.8044, 0.289, 0.9364], ["N", 0.8193, 0.7018, 0.9573], ["O", 0.485, 0.0199, 0.9588], ["O", 0.5922, 0.574, 0.7959], ["N", 0.9913, 0.4856, 0.6217], ["O", 0.5171, 0.0117, 0.6181], ["Nd", 0.3129, 0.1832, 0.7487], ["Nd", 0.0625, 0.6106, 0.8195], ["N", 0.0342, 0.0128, 0.621], ["Nd", 0.884, 0.9366, 0.7374], ["N", 0.342, 0.6692, 0.9598], ["Nd", 0.3478, 0.4872, 0.8141], ["Nd", 0.82, 0.1894, 0.808], ["O", 0.4702, 0.5103, 0.8998], ["N", 0.3262, 0.3336, 0.9736], ["O", 0.1357, 0.9893, 0.914], ["Ta", 0.5194, 0.3713, 0.6347], ["Ta", 0.6784, 0.1656, 0.6363], ["O", 0.7848, 0.9079, 0.8544], ["Nd", 0.3814, 0.0546, 0.8219], ["Nd", 0.584, 0.3117, 0.7003], ["N", 0.6652, 0.501, 0.6619], ["Nd", 0.5123, 0.9881, 0.7498], ["N", 0.0171, 0.1917, 0.8319], ["Nd", 0.8777, 0.0576, 0.6616], ["Nd", 0.4455, 0.7866, 0.6481], ["O", 0.6106, 0.0014, 0.7925], ["Nd", 0.0465, 0.355, 0.8699], ["Ta", 0.1718, 0.6096, 0.9367], ["O", 0.7033, 0.4836, 0.8982], ["O", 0.5873, 0.8261, 0.893], ["Ta", 0.7012, 0.494, 0.8088], ["N", 0.659, 0.3262, 0.6187], ["N", 0.8365, 0.6607, 0.6204], ["O", 0.8137, 0.1249, 0.9613], ["O", 0.4301, 0.1724, 0.8714], ["N", 0.1928, 0.246, 0.8846], ["N", 0.1665, 0.0012, 0.666], ["Nd", 0.685, 0.3129, 0.8628], ["O", 0.071, 0.6606, 0.8656], ["O", 0.305, 0.6269, 0.6158], ["Ta", 0.8558, 0.5201, 0.6439], ["O", 0.479, 0.397, 0.728], ["O", 0.2215, 0.598, 0.7845], ["N", 0.1866, 0.3248, 0.6221], ["O", 0.6143, 0.2964, 0.8154], ["Ta", 0.2161, 0.1691, 0.6394], ["Ta", 0.8579, 0.56, 0.7444], ["N", 0.8599, 0.5506, 0.7844], ["N", 0.9048, 0.0162, 0.7837], ["O", 0.3786, 0.0576, 0.7752], ["O", 0.3319, 0.8098, 0.913], ["O", 0.5205, 0.5167, 0.6155], ["N", 0.0237, 0.4709, 0.9591], ["O", 0.5571, 0.6904, 0.6726], ["O", 0.1505, 0.8264, 0.618], ["O", 0.3998, 0.2617, 0.9214], ["O", 0.3025, 0.8393, 0.8345], ["Nd", 0.1688, 0.2067, 0.9357], ["O", 0.6275, 0.0872, 0.9038], ["Ta", 0.033, 0.8569, 0.643], ["Ta", 0.6988, 0.6941, 0.6472], ["Nd", 0.34, 0.7221, 0.8677], ["N", 0.7841, 0.5684, 0.8432], ["O", 0.8879, 0.7701, 0.8957], ["O", 0.6487, 0.0355, 0.6647], ["Ta", 0.3846, 0.3237, 0.8826], ["Nd", 0.6635, 0.8291, 0.7991], ["N", 0.7769, 0.3764, 0.7295], ["Nd", 0.5283, 0.8592, 0.9389], ["N", 0.3581, 0.1897, 0.6159], ["O", 0.0312, 0.0019, 0.9614], ["O", 0.1149, 0.9861, 0.7335]]}, "definitions": "The barrier for holes is the channel's valence edge less the insulator's, and that for electrons is the insulator's conduction edge less the channel's. By our own rule, the glass's valence edge passes over one filled level for every 20 anions, which in oxides usually puts it 0.2 to 0.7 eV under the highest, and with nitrogen can put it further. Its conduction edge passes over up to as many empty levels that are spread over fewer than ten atoms.", "run_times": ["r²SCAN and HSE06 on the channel's crystal in our DFT code (4 atoms): 11 s on 16 vCPUs (Intel Xeon).", "melt, quench and vibrations of the glass with PET-MAD, 6 runs (93 atoms): 1,713 to 1,900 s each on 4 vCPUs (AMD EPYC).", "r²SCAN relaxation of the glass in our DFT code, 6 runs (93 atoms): 199 to 787 s each on 16 vCPUs (AMD EPYC, Intel Xeon).", "levels of the glass in our DFT code, once with HSE06 and twice with dielectric-dependent PBE0, 6 runs (93 atoms): 204 to 430 s each on 16 vCPUs (AMD EPYC, Intel Xeon).", "melt and quench of the insulator on the channel with PET-MAD, 10 runs (282 atoms): 1,299 to 1,952 s each on 16 vCPUs (AMD EPYC).", "r²SCAN relaxation of the stack in our DFT code, 10 runs (372 atoms): 650 to 1,608 s each on 16 vCPUs (AMD EPYC, Intel Xeon)."]}